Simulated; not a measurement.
{"formula": "Mo3Te4", "space_group": "R-3", "property": "phonon spectrum", "method": {"name": "harmonic phonons by finite displacements in r²SCAN", "program": "The DFT code for the forces and phonopy 4.13 for the interpolation, with our own scripts for the force constants and sums", "known_error": "In our tests on crystals that r²SCAN makes metals without moments, the entropy at 298 K was typically 2% from the measured one and at worst 13% too low (13 crystals), the highest optical frequency at Γ, without any longitudinal shift, typically 4% and at worst 14% (14), and the zone's boundary wasn't tested."}, "notes": ["The force constants are from frozen waves at 4 distinct wavevectors, on a superlattice that is at least 14 Å across. The softest waves were calculated again with more k-points.", "The electrons are smeared by 0.15 eV, which weakens any anomaly that comes from the Fermi surface.", "The sums over the modes are given whether or not the crystal survives to each temperature, and leave out anharmonicity, thermal expansion and the electrons' part.", "The k-points can move a metal's low modes far: in our tests a denser mesh raised one by half in one metal, and made a large imaginary one real in another.", "An instability that the Fermi surface causes between the calculated wavevectors could be missed, as could a weak one to a uniform strain.", "The Debye temperature is that of a Debye spectrum with the same mean frequency, and can lie far from the usual one, which rests on the sound waves.", "The dispersion's lines are in the reciprocal axes of the conventional cell, and run from Γ up to the wave that doubles the primitive cell. A point with * is interpolated, which is least sure for the lowest branches, and can make a real mode imaginary.", "Wavevectors q are in the reciprocal axes of the conventional cell.", "The values leave out spin–orbit coupling."], "caution": "Some of these results are doubtful; see the notes after them.", "structure": {"cell": {"a": 10.367, "c": 11.922}, "sites": [["Mo", "18f", 0.0132, 0.155, 0.4049], ["Te", "6c", 0, 0, 0.2149], ["Te", "18f", 0.0091, 0.371, 0.2536]], "relaxed_in": "r²SCAN", "starting_structure": "a measured one from the Crystallography Open Database"}, "values": {"has_imaginary_modes": false, "highest_frequency_cm-1": 264, "optical_frequencies_at_gamma_cm-1": [59, 64, 64, 87, 87, 91, 92, 92, 93, 93, 101, 110, 110, 116, 117, 117, 123, 139, 139, 156, 161, 172, 176, 176, 183, 186, 186, 193, 193, 206, 206, 216, 231, 231, 246, 247, 255, 255, 261], "frequencies_at_zone_boundary_cm-1": {"q = (1/2, 0, 1/2)": [17, 25, 52, 55, 57, 70, 75, 87, 89, 92, 96, 97, 99, 101, 110, 111, 116, 116, 123, 124, 133, 139, 153, 161, 168, 168, 178, 183, 184, 193, 193, 197, 205, 209, 216, 227, 233, 246, 248, 252, 258, 262], "q = (0, 1/2, 1)": [34, 48, 57, 60, 62, 63, 73, 89, 89, 91, 94, 97, 98, 104, 106, 114, 114, 121, 124, 124, 130, 137, 153, 162, 164, 169, 175, 180, 183, 191, 197, 201, 207, 210, 212, 229, 233, 246, 250, 253, 257, 264], "q = (0, 0, 3/2)": [53, 53, 64, 64, 64, 75, 75, 77, 92, 92, 94, 94, 96, 96, 104, 113, 123, 123, 124, 124, 132, 132, 154, 163, 165, 165, 172, 179, 179, 183, 203, 203, 210, 210, 211, 233, 233, 249, 252, 253, 253, 264]}, "dispersion_cm-1": {"(ζ, 0, 0)": {"ζ = 0": [0, 0, 0, 59, 64, 64, 87, 87, 91, 92, 92, 93, 93, 101, 110, 110, 116, 117, 117, 123, 139, 139, 156, 161, 172, 176, 176, 183, 186, 186, 193, 193, 206, 206, 216, 231, 231, 246, 247, 255, 255, 261], "ζ = 3/4*": [39, 46, 50, 59, 68, 70, 74, 81, 90, 92, 94, 97, 98, 102, 103, 112, 117, 122, 122, 125, 132, 136, 153, 161, 167, 171, 172, 182, 184, 187, 197, 200, 209, 210, 212, 230, 233, 247, 249, 254, 256, 263], "ζ = 3/2": [34, 48, 57, 60, 62, 63, 73, 89, 89, 91, 94, 97, 98, 104, 106, 114, 114, 121, 124, 124, 130, 137, 153, 162, 164, 169, 175, 180, 183, 191, 197, 201, 207, 210, 212, 229, 233, 246, 250, 253, 257, 264]}, "(ζ, ζ, 0)": {"ζ = 0": [0, 0, 0, 59, 64, 64, 87, 87, 91, 92, 92, 93, 93, 101, 110, 110, 116, 117, 117, 123, 139, 139, 156, 161, 172, 176, 176, 183, 186, 186, 193, 193, 206, 206, 216, 231, 231, 246, 247, 255, 255, 261], "ζ = 1/3*": [25, 44, 51, 57, 63, 66, 76, 85, 90, 92, 94, 96, 98, 105, 106, 110, 116, 120, 123, 124, 133, 138, 153, 161, 168, 169, 175, 182, 183, 191, 195, 199, 208, 210, 213, 229, 232, 247, 249, 254, 256, 263], "ζ = 1/2": [34, 48, 57, 60, 62, 63, 73, 89, 89, 91, 94, 97, 98, 104, 106, 114, 114, 121, 124, 124, 130, 137, 153, 162, 164, 169, 175, 180, 183, 191, 197, 201, 207, 210, 212, 229, 233, 246, 250, 253, 257, 264]}, "(0, 0, ζ)": {"ζ = 0": [0, 0, 0, 59, 64, 64, 87, 87, 91, 92, 92, 93, 93, 101, 110, 110, 116, 117, 117, 123, 139, 139, 156, 161, 172, 176, 176, 183, 186, 186, 193, 193, 206, 206, 216, 231, 231, 246, 247, 255, 255, 261], "ζ = 3/4*": [33, 33, 47, 62, 62, 66, 80, 80, 92, 92, 95, 95, 95, 104, 104, 106, 119, 121, 121, 124, 135, 135, 153, 164, 170, 170, 171, 186, 187, 187, 196, 196, 210, 210, 213, 231, 231, 245, 248, 255, 255, 263], "ζ = 3/2": [53, 53, 64, 64, 64, 75, 75, 77, 92, 92, 94, 94, 96, 96, 104, 113, 123, 123, 124, 124, 132, 132, 154, 163, 165, 165, 172, 179, 179, 183, 203, 203, 210, 210, 211, 233, 233, 249, 252, 253, 253, 264]}}, "density_of_states": {"bin_width_cm-1": 20, "percent_of_modes": [1, 3, 6, 7, 15, 10, 11, 2, 10, 11, 8, 5, 10, 2]}, "mean_frequency_cm-1": 146, "mean_frequency_by_element_cm-1": {"Mo": 191, "Te": 113}, "debye_temperature_of_the_mean_frequency_K": 281, "widest_gap_cm-1": 14, "branch_groups": [{"branches": 22, "range_cm-1": [0, 139], "kinetic_energy_percent": {"Te": 86, "Mo": 14}}, {"branches": 13, "range_cm-1": [153, 216], "kinetic_energy_percent": {"Mo": 68, "Te": 32}}, {"branches": 2, "range_cm-1": [227, 233], "kinetic_energy_percent": {"Mo": 89, "Te": 11}}, {"branches": 5, "range_cm-1": [244, 264], "kinetic_energy_percent": {"Mo": 87, "Te": 13}}], "zero_point_energy_meV_per_atom": 27.2, "vibrational_free_energy_meV_per_atom": {"50 K": 26, "100 K": 21, "200 K": -1, "298 K": -35, "600 K": -182, "1000 K": -436}, "vibrational_entropy_J_per_K_mol_atoms": {"50 K": 5.1, "100 K": 14.2, "200 K": 28.2, "298 K": 37.5, "600 K": 54.4, "1000 K": 67.1}, "isochoric_heat_capacity_J_per_K_mol_atoms": {"50 K": 8.9, "100 K": 17.2, "200 K": 22.4, "298 K": 23.8, "600 K": 24.6, "1000 K": 24.8}, "isochoric_specific_heat_at_298_K_J_per_g_K": 0.208, "mean_on_site_force_constant_N_per_m": {"Mo": 226, "Te": 113}, "rms_displacement_along_one_axis_at_298_K_Å": {"Mo": 0.091, "Te": 0.107}, "rms_displacement_along_one_axis_at_0_K_Å": {"Mo": 0.035, "Te": 0.039}, "rms_displacement_by_axis_at_298_K_Å": {"Mo": {"c": 0.086, "perpendicular to c": 0.094}, "Te": {"c": 0.101, "perpendicular to c": 0.109}}}, "ground_state": {"method": "r²SCAN", "program": "dft", "energy_above_hull_meV_per_atom": 0, "magnetic_order": "none"}, "notes_on_the_results": {"notes": ["The zone's boundary is listed only where a wave doubles the cell. The softest mode there has 64% of its kinetic energy on Te and 36% on Mo, and moves the atoms mostly perpendicular to c.", "It's calculated as a metal, without LO–TO splitting, so if the real crystal has a gap, the top of each band of modes may be too low.", "The remaining notes are on the crystal's structure and ground state.", "Its volume ends 6% larger than in the measured structure from which it began, which is beyond the usual error."]}, "run_times": {"this_property": ["r²SCAN single point, 22 runs: from 26 s (14 atoms, 432 k-points) to 3.4 min (28 atoms, 216 k-points) on 16 vCPUs (AMD EPYC), summing to 65 min.", "r²SCAN single point, 64 runs: from 47 s (14 atoms, 432 k-points) to 5.2 min (28 atoms, 512 k-points) on 16 vCPUs (AMD EPYC), summing to 3.1 h.", "phonopy, phonon spectrum and thermal properties from given force constants (14 atoms): 2 s on 4 vCPUs (Intel Xeon).", "phonopy, phonon density of states from given force constants (14 atoms): 2 s on 4 vCPUs (Intel Xeon).", "phonopy, phonon dispersion from given force constants (14 atoms): 1 s on 4 vCPUs (Intel Xeon).", "Together these used 66 vCPU-hours."]}}